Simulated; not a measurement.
{"formula": "Cu3Mg3(AsO4)4", "space_group": "P2_1/c", "property": "magnetic ground state among collinear orders", "method": {"name": "r²SCAN", "program": "dft", "known_error": "On insulators without a U in our tests, it told rightly whether a magnet has a net moment or is an antiferromagnet in 124 of 135, missed measured ordered moments by 0.4 μB on average, and gave an order to 9 of 22 that really have none. Its competing phases and elements may have used any of our builds. Put on one zero, their energies agreed within 0.13 meV per atom in nine of ten, but about one magnetic run in fifty ended in another state."}, "notes": ["The moments are spins alone, and a site's is that within a sphere whose radius is about 0.4 of its atom's shortest bond.", "A label such as Cu1 counts that element's sites, in the structure's order."], "caution": "Some of these results are doubtful; see the notes after them.", "structure": {"cell": {"a": 8.538, "b": 5.064, "c": 15.556, "beta": 112.03}, "sites": [["Cu", "2a", 0, 0, 0], ["Cu", "4e", 0.2973, 0.0022, 0.6231], ["Mg", "2d", 0.5, 0, 0.5], ["Mg", "4e", 0.1861, 0.5446, 0.7096], ["As", "4e", 0.085, 0.4983, 0.899], ["As", "4e", 0.4636, 0.5122, 0.3503], ["O", "4e", -0.0023, 0.195, 0.1052], ["O", "4e", 0.0697, 0.7089, 0.089], ["O", "4e", 0.1028, 0.0899, 0.3015], ["O", "4e", 0.2579, 0.068, 0.494], ["O", "4e", 0.3117, 0.5954, 0.2444], ["O", "4e", 0.3464, 0.109, 0.1536], ["O", "4e", 0.4069, 0.6805, 0.4245], ["O", "4e", 0.4775, 0.1831, 0.3693]], "relaxed_in": "r²SCAN", "starting_structure": "a calculated one from the Materials Project"}, "values": {"magnetic_order": "ferrimagnetic", "kind_of_order_is_decided_in_this_method": false, "net_moment_μB_per_formula_unit": 1.0, "magnetisation_T": 0.037, "site_moments_μB": {"Cu1": -0.67, "Cu2": 0.69, "O1": -0.07, "O2": -0.03, "O4": 0.05, "O5": 0.08, "O6": 0.04, "O8": 0.03}, "list_of_orders": [{"order": "spins opposed in none of the Cu1–Cu2 pairs at 3.58 Å, all at 3.60 Å, half of the Cu2–Cu2 pairs at 4.87 Å and all at 6.05 Å", "energy_meV_per_magnetic_atom": -7.0}, {"order": "spins opposed in none of the Cu1–Cu2 pairs at 3.58 Å, all at 3.60 Å, half of the Cu2–Cu2 pairs at 4.87 Å and none at 6.05 Å", "energy_meV_per_magnetic_atom": -7.0}, {"order": "the ground state's order (spins opposed in all of the Cu1–Cu2 pairs at 3.58 Å, all at 3.60 Å, none of the Cu2–Cu2 pairs at 4.87 Å and none at 6.05 Å)", "energy_meV_per_magnetic_atom": -6.3}, {"order": "parallel spins", "energy_meV_per_magnetic_atom": 0}]}, "ground_state": {"method": "r²SCAN", "program": "dft", "energy_above_hull_meV_per_atom": 15}, "notes_on_the_results": {"notes": ["By their coarse meshes of k-points, the list's energies can be several meV off.", "The magnetic order is undecided, since the lowest states are too close to rank with confidence. One of them has opposed spins and no net moment, and the values are for another. Spins are opposed in all of the Cu1–Cu2 pairs at 3.58 Å and in all at 3.60 Å.", "No state is clearly lower than this one, of those found from 21 collinear starts. The list's distances and energies, per Cu, are from rougher runs with fewer k-points, on the structure relaxed from parallel spins. With the full k-points, and relaxed only where that promised a gain, this state lies 6.3 meV per Cu below parallel spins. Relaxing this order promised next to no gain, so its structure is the one to which the parallel start relaxed. The gap depends on the order: in r²SCAN and on the same k-points, another state, with opposed spins and no net moment, has a gap that is 0.20 eV wider. The list leaves out further states, from −6.3 up.", "Without a U, the gap in r²SCAN of a compound with moments on an open d shell can be several times too narrow."]}}